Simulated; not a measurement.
{"step": "cyclo[CH(CH2CH3)CH2CH2CH2CH2]* → cyclo[C(CH2CH3)CH2CH2CH2CH2]* + H*", "face": "Ru(10-11)", "about": "Part of a network of reactions for the thermal atomic layer deposition of Ru on itself. The slab was cut from the crystal at rev-vdW-DF2's lattice (a = 2.711, c = 4.276 Å), and is 6.5 Å thick, with its lowest 50% of atoms held. In rev-vdW-DF2 its surface energy is 10% above that of the lowest face that was tried, (0001). In rev-vdW-DF2's tests of this slab with Cl, CO and an adatom, a finer k-mesh than the energies' moved an energy of adsorption by up to 0.02 eV (1.0%), a wider cell (where the site was the same) by 0.008 eV (0.4%), and more held layers by 0.09 eV (4.8%), where the percentages are of those energies' mean size.", "method": "Plane-wave PAW DFT in our DFT code. rev-vdW-DF2 made the structures and vibrations, from starts that learned potentials proposed, and r²SCAN+rVV10, optB88-vdW and RPBE are single points on those structures. optB88-vdW is close kin to rev-vdW-DF2, so their agreement shows little, and RPBE has no dispersion, so it binds large fragments too weakly. A star marks what is adsorbed. Each fragment is alone in its cell on a clean face, where a film that grows is crowded and rough. Energies are electronic, with no zero-point energy unless they say so. The slab is Ru56, with its lowest 28 atoms held, in a cell of 0.93 nm² by 25 Å, with a dipole correction. Its k-mesh is 2×2 shifted for structures and 3×3 for energies, which are extrapolated from a Gaussian smearing of 0.2 eV. Each energy had a search for lower electronic states. rev-vdW-DF2's also tested for a magnet, and the other methods have spin only where it found one. Wavenumbers are with the slab held still, so by the reduced mass the stretch of a bond to one of its atoms is too low, by up to about half where that atom is much the lighter. Reactants and products are each at their lowest found, and apart, from runs that aren't among those timed here. Free molecules and solids were relaxed in rev-vdW-DF2 too, in cells and meshes of their own, and each method has one cutoff for them and the slab. Atoms count as bonded within 1.22 times the sum of their covalent radii plus 0.1 Å, and hollows of different stacking aren't told apart.", "search": "The learned potential PET-MAD began 18 scans and 40 guesses with the bonds half made, and refined the lowest, which it also tried at 24 other places. Another learned potential climbed from 32 copies of the lowest tops. DFT tried 3 of the lowest paths, and a lower one may exist. Moves between sites and conformers are taken to be faster than the step. One calculator jumped between all these structures, which is the likely cause of any warning on its trajectory's energy.", "known_errors": ["Against 15 barriers of small molecules on Ru, Rh, Ir and NiAl, derived from measurements (three are those of functionals that match molecular beams, one of them RPBE), the mean absolute error was 0.41 eV (46% of the mean size) in rev-vdW-DF2, 0.50 (55%) in r²SCAN+rVV10, 0.35 (39%) in optB88-vdW and 0.16 (18%) in RPBE. On average rev-vdW-DF2 put the 7 from the gas 0.56 eV (77%) too low, the 5 splittings on the surface 0.29 eV (31%) too low and the 3 recombinations 0.28 eV (22%) too high. In rev-vdW-DF2, 29 differences between them of over 0.2 eV (0.87 on average) were 58% off, and 86% had the right sign. So rev-vdW-DF2 missed our pass mark (0.2 eV and 25%, with differences under 50% off and 85% right in sign). RPBE met it. Trends between faces are barely tested. No measured case had a halogen, a precursor or a large ligand, or was on Mo or a silicide.", "A random 162 steps were searched again on PET-MAD alone, about three times as hard and from another seed. In rev-vdW-DF2 its top was over 0.1 eV lower (about 14% of a typical barrier) in 24, and that much higher in 11. Only 10 of the lower ones were converged saddles that lead to the products, and those were at most 0.5 eV lower.", "As a test of the program alone, VASP made r²SCAN+rVV10 single points on the same structures for 1099 steps of smaller fragments without spin. Its barriers differed from our DFT code's by a mean 0.004 eV (0.6% of their mean size), and by at most 0.03."], "outcome": "The top is a saddle that was converged on DFT's forces, with a negative curvature along its mode. DFT relaxations from its two sides gave the structures before and after it. Those could stop at 0.05 eV/Å, so either may be a shelf and no true minimum.", "top_above_the_reactants_eV": {"rev-vdW-DF2": 0.57, "r²SCAN+rVV10": 0.51, "optB88-vdW": 0.76, "RPBE": 1.03, "range": "0.52 eV, 72% of their mean size (0.25 eV without RPBE)"}, "top_above_the_free_molecule_eV": {"rev-vdW-DF2": -0.34, "r²SCAN+rVV10": -0.62, "optB88-vdW": -0.28, "RPBE": 1.33, "range": "1.95 eV, 304% of their mean size (0.34 eV without RPBE)", "signs": "differ, but only by RPBE's"}, "reaction_energy_eV": {"rev-vdW-DF2": -0.14, "r²SCAN+rVV10": -0.29, "optB88-vdW": 0.05, "RPBE": 0.33, "range": "0.62 eV, 306% of their mean size (0.34 eV without RPBE)", "signs": "differ"}, "rates": {"about": "By transition-state theory, at kT/h over the highest in free energy of the top and the two sides, with no tunnelling, diffusion or count of equivalent paths. Where two fragments meet, a constant is per site, and is to be multiplied by both coverages. The adsorbate's atoms vibrate harmonically on a rigid slab, with imaginary modes and those under 50 cm⁻¹ raised to that, which understates the entropy of what is loosely bound.", "°C": [200, 300, 400], "forward": {"rev-vdW-DF2_zero_point_change_to_the_top_eV": -0.21, "rev-vdW-DF2_prefactor_over_the_top_at_300_°C_per_s": "4.0e+11", "log10_rate_constant_per_s": {"rev-vdW-DF2": [7.6, 8.4, 8.9], "r²SCAN+rVV10": [8.4, 9.0, 9.4], "optB88-vdW": [5.7, 6.8, 7.5], "RPBE": [2.8, 4.4, 5.5], "range": [5.6, 4.6, 3.9], "range_without_RPBE": [2.7, 2.2, 1.9]}}, "backward": {"rev-vdW-DF2_zero_point_change_to_the_top_eV": -0.01, "rev-vdW-DF2_prefactor_over_the_top_at_300_°C_per_s": "7.6e+12", "log10_rate_constant_per_s": {"rev-vdW-DF2": [5.3, 6.6, 7.6], "r²SCAN+rVV10": [4.5, 6.0, 7.0], "optB88-vdW": [5.4, 6.7, 7.7], "RPBE": [5.4, 6.8, 7.7], "range": [0.9, 0.8, 0.7], "range_without_RPBE": [0.9, 0.7, 0.7]}}, "from_the_gas": {"about": "Of an ideal gas that is trapped at every collision, and then either leaves or takes this step, on 15 sites a nm².", "collisions_per_site_and_s_at_10_Pa": [8100.0, 7400.0, 6800.0], "log10_chance_per_collision": {"rev-vdW-DF2": [-0.1, -0.4, -0.9], "r²SCAN+rVV10": [0.0, 0.0, 0.0], "optB88-vdW": [-0.3, -0.9, -1.4], "RPBE": [-17.1, -15.0, -13.4], "range": [17.1, 15.0, 13.4], "range_without_RPBE": [0.3, 0.9, 1.4]}}}, "in_rev-vdW-DF2": {"apart": {"cyclo[CH(CH2CH3)CH2CH2CH2CH2]*": "no bond to the slab", "cyclo[C(CH2CH3)CH2CH2CH2CH2]*": "C to 1 Ru (×2); H to 1 Ru", "H*": "H to 3 Ru"}, "along_the_path": {"before": {"eV_against_the_top_on_the_structures_mesh": -0.5, "parting_C8–H9_Å": 1.14, "bonded": "no bond to the slab"}, "top": {"eV_against_the_top_on_the_structures_mesh": 0.0, "parting_C8–H9_Å": 1.47, "bonded": "C to 1 Ru (×2); H to 1 Ru (×2)"}, "after": {"eV_against_the_top_on_the_structures_mesh": -0.36, "parting_C8–H9_Å": 2.3, "bonded": "C to 1 Ru (×2); H to 3 Ru; H to 2 Ru"}}, "at_the_top": {"bonds_to_the_slab_Å": {"C8–Ru(s)": [2.31], "H9–Ru(s)": [1.76], "C19–Ru(s)": [2.35], "H20–Ru(s)": [1.82]}, "own_bonds_Å": {"C1–C5": 1.52, "C5–C8": 1.53, "C8–C10": 1.54, "C10–C13": 1.53, "C13–C16": 1.53, "C8–C19": 1.5, "C16–C19": 1.53, "C19–H20": 1.26}, "bader_charge_e": -0.05, "bader_charges_e": {"C1": 0.01, "C5": 0.05, "C8": -0.09, "C10": 0.03, "C13": 0.04, "C16": 0.04, "C19": -0.07}, "work_function_eV": {"clean": 5.2, "with_it": 3.82}, "d_band_centre_of_the_bonded_atoms_when_clean_eV": -1.37, "largest_move_of_a_slab_atom_Å": 0.28, "wavenumbers_cm-1": "745i 42 71 75 113 139 156 199 222 243 274 315 394 439 538 596 615 685 745 794 825 841 901 922 942 998 1010 1033 1045 1068 1093 1118 1153 1158 1205 1222 1242 1252 1277 1301 1305 1359 1389 1393 1406 1415 1419 1430 1433 1531 1581 2685 2830 2854 2902 2909 2920 2949 2972 2976 2993 3003 3012", "structure_Å": "C1 0.00 0.00 3.24; H2 -0.47 0.77 3.87; H3 -0.49 0.03 2.25; H4 -0.21 -0.99 3.67; C5 1.50 0.22 3.11; H6 1.95 -0.60 2.51; H7 1.97 0.17 4.11; C8 1.92 1.56 2.49; H9 1.10 1.46 1.28; C10 1.32 2.81 3.15; H11 1.08 2.56 4.20; H12 0.39 3.15 2.67; C13 2.43 3.86 3.12; H14 2.33 4.64 3.90; H15 2.40 4.43 2.15; C16 3.72 3.05 3.22; H17 3.91 2.78 4.27; H18 4.61 3.58 2.83; C19 3.41 1.76 2.45; H20 3.97 1.97 1.35; H21 3.98 0.87 2.75; Ru(s) 2.53 1.70 0.28"}}, "notes": ["In RPBE the reactant lies above the free molecule at this structure, so that method's rates here mean little.", "No barrier was sought between the gas and its adsorbed state."], "run_times": ["a search for a fragment's poses with the learned potential PET-MAD (77 atoms): 553 s on 16 vCPUs (AMD EPYC).", "a search for a step's saddles with the learned potential PET-MAD (77 atoms): 699 s on 16 vCPUs (AMD EPYC).", "rev-vdW-DF2 search for a saddle and its ends in our DFT code, with the learned potential PET-MAD choosing the steps (77 atoms): 681 s on 16 vCPUs (AMD EPYC).", "rev-vdW-DF2 relaxation of a slab in our DFT code (56 atoms): 27 s on 16 vCPUs (AMD EPYC).", "rev-vdW-DF2 single point on a slab in our DFT code, with a search for lower electronic states, 3 runs (56 to 77 atoms): 19 to 950 s each on 16 vCPUs (AMD EPYC, Intel Xeon).", "r²SCAN+rVV10 single point on a slab in our DFT code, with a search for lower electronic states, 2 runs (56 to 77 atoms): 107 to 266 s each on 16 vCPUs (AMD EPYC, Intel Xeon).", "optB88-vdW single point on a slab in our DFT code, with a search for lower electronic states, 2 runs (56 to 77 atoms): 63 to 68 s each on 16 vCPUs (AMD EPYC, Intel Xeon).", "RPBE single point on a slab in our DFT code, with a search for lower electronic states, 2 runs (56 to 77 atoms): 29 to 48 s each on 16 vCPUs (AMD EPYC).", "searches for saddles and their ends with a learned potential, and not DFT (77 atoms): 19 s on one shared H100.", "rev-vdW-DF2 force constants of an adsorbate by finite differences in our DFT code, 4 runs (77 atoms): 383 to 796 s each on 16 vCPUs (AMD EPYC, Intel Xeon)."]}